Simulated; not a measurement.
{"title": "HF breaking the Si–Si back bond of (*Si)₂(*SiH)SiH, with H₂O as the proton's relay, on Si(100)-(2×1), with one H on each dimer atom", "sort": "cleavage of a back bond", "process": "chemical etching, by neutral molecules or atoms in a vacuum, with no ions, light or solvent", "equation": "(*Si)₂(*SiH)SiH + HF(g) + H₂O(g) → (*Si)(*SiH)SiHF + *SiH + H₂O(g)", "notation": "A star marks an atom that is bound to the rest of the solid, a dot a dangling bond, and (g) one molecule or atom in the gas.", "surface": "Si(100)-(2×1), with one H on each dimer atom.", "molecules": ["HF, hydrogen fluoride", "H₂O, water"], "series": [{"series": "A molecule breaks one of a surface atom's bonds (the proton's relay: H₂O; the surface: Si(100)-(2×1), with one H on each dimer atom; the site: 1; the bond: to *Si (a back bond); the atom's end groups: H; the atom's bonds to the solid: 3)", "what_changes": "the etchant", "here": "HF"}, {"series": "A molecule breaks one of a surface atom's bonds (the etchant: HF; the surface: Si(100)-(2×1), with one H on each dimer atom; the site: 1; the bond: to *Si (a back bond); the atom's end groups: H; the atom's bonds to the solid: 3)", "what_changes": "the proton's relay", "here": "H₂O"}, {"series": "A molecule breaks one of a surface atom's bonds (the etchant: HF; the proton's relay: H₂O; the surface: Si(100)-(2×1), with one H on each dimer atom; the site: 1; the atom's end groups: H; the atom's bonds to the solid: 3; the kind of bond: one to the solid)", "what_changes": "the bond", "here": "to *Si (a back bond)"}, {"series": "A molecule breaks one of a surface atom's bonds (the etchant: HF; the proton's relay: H₂O; the surface: Si(100)-(2×1), with one H on each dimer atom; the site: 1; the bond: to *Si (a back bond); the atom's bonds to the solid: 3)", "what_changes": "the atom's end groups", "here": "H"}, {"series": "A molecule breaks one of a surface atom's bonds (the etchant: HF; the proton's relay: H₂O; the atom's end groups: H; the atom's bonds to the solid: 3; the kind of bond: one to the solid)", "what_changes": "the surface and its site, and where an atom has unlike bonds the one that breaks", "here": "Si(100)-(2×1), with one H on each dimer atom; site 1; (*Si)₂(*SiH)SiH; bond to *Si (a back bond)"}], "method": {"slab": "The slab was cut from the bulk crystal, with 7 atomic layers and an H-capped back. The lowest 2 layers and their H are held. For this record DFT relaxed all but the 32 held atoms of the slab's 80 (Si₅₆H₂₄), in a periodic cell of 10.87 by 10.87 Å at 90° (1.18 nm²) that is 25 Å high.", "dft": "Plane-wave PAW DFT, with a cutoff of 570 eV (around which the plane waves fade out), a 2×2 mesh of k-points shifted from Γ by 0.5 and 0.5 of a step, Gaussian smearing of 0.01 eV and a dipole correction. Each gas is one molecule in a box, at the same cutoff. Structures were converged on r²SCAN+rVV10's own forces, to 0.03 eV/Å unless a doubt says otherwise, by our optimiser, in which a learned potential only chooses the next point. Each energy is then a single point with a search for lower electronic states, magnetic ones included. The values in HSE06-D3(BJ), rev-vdW-DF2, RPBE and ωB97M-V are such single points on r²SCAN+rVV10's structures, and not those methods' own minima or saddles. RPBE has no dispersion term, so can put a state that dispersion binds, as it does a large adsorbed molecule, far too high.", "search": "Paths were searched with the potential PET-MAD (PET-MAD-S 1.6, learned from r²SCAN without spin), with D3(BJ) added. From 2 choices of reacting atoms it relaxed 157 poses with the bonds half made, tried to climb from 7 of them to saddles, and drove the bonds from 16 other starts, and found 11 paths, repeats included. 6 of the lowest paths were then tried in DFT. The record gives one that runs downhill from the gas if there is one, and otherwise the lowest, preferring those without side reactions. Each saddle has a negative curvature in DFT, and was followed down on both sides. A lower path, or another reaction altogether, may exist. Any barrier between the gas and the path's start wasn't searched for in DFT. Beside those counts, a second search from 29 new starts, with another learned potential, offered DFT two further paths. The path that is given came from it.", "clusters": "A value “on a cluster” is the slab's in ωB97M-V, plus the named method's less ωB97M-V's on H19FOSi9, which is cut from each structure around the reacting atoms, with H on its 12 cut bonds. A gas is its own cluster. Those runs are the DFT code's, all-electron and scalar-relativistic, with the functionals in x2c-TZVPPall with added diffuse functions, and with no counterpoise correction. CCSD(T) is on restricted Hartree–Fock orbitals, with a frozen core and frozen natural orbitals, in x2c-TZVPPall, and MP2 adds the step to x2c-QZVPPall with diffuse functions, without extrapolating. Whatever the cluster leaves out, such as most of a molecule's binding by dispersion, stays the hybrid's. As a test of the cut, the change from r²SCAN+rVV10 to ωB97M-V in the barrier differs by 0.04 eV between cluster and slab, or 3% of that value. The lowest product has a cluster of its own, around its reacting atoms and any other changed bonds, which is cut from the surface before the step too. No test of that cut is given.", "zero_point_terms": "They are harmonic, from the vibrations of 15 atoms at and around the reacting bonds, with all the others held.", "warnings": "The optimiser's points go through the program's interface for dynamics, which can warn of a trajectory's energy whenever the search jumps to an unrelated structure. A real change of electronic state at a given structure shows against its single point, and is then listed as a doubt."}, "known_errors": ["Where 17 saddles from the same search were set against experiments, mostly for small molecules on silicon and metals, r²SCAN+rVV10's energy from the gas was off by 0.38 eV on average (70% of their mean size), and too low in 16. Against seven measured activation energies of eliminations from silanes, halodisilanes and germanes in the gas, r²SCAN+rVV10 with zero-point terms was off by 0.18 eV on average (8%), and missed our mark on the changes between like reactions (0.28 eV off, or about 100% of their mean size). On those molecules ωB97M-V (7%) and CCSD(T) (5%) met our marks. The highest step of one atom's removal didn't predict the measured activation energies of eight whole etches of Si and SiO₂, and missed our mark. Three of those, all by halogens or their atoms, had a stage for which no path to a stable product was found, and the other five were off by 0.8 eV on average (about 80%).", "In a random 44 steps with a whole barrier, a harder search from another seed moved that by a mean 0.04 eV (3%), and lowered no highest saddle by over 0.05 eV, but in two it found only a barrier 0.3 or 0.5 eV (5 or 48%) higher. Of eight with a partial or stray path, it lowered one by 1.05 eV (75% of those barriers' mean). Of 11 with no barrier, it gave a saddle in one. ", "Energies are electronic ones, extrapolated to no smearing, with no zero-point, thermal or entropy terms and no spin–orbit coupling. They hold for this slab and coverage, and the slab's size wasn't varied for this case."], "doubts": ["This is the flat monohydride, whereas a wafer that was last cleaned in HF is rougher and richer in H."], "reacting_bonds": {"mechanism_searched": "The reacting Si atom gains F, and the Si atom from which it parts gains H. The proton goes by way of H₂O, which takes it and gives up one of its own.", "site_and_mechanism": "by a relay", "bonds_to_form": ["Si49–F81", "O83–H82", "Si48–H84"], "bonds_to_break": ["F81–H82", "O83–H84", "Si49–Si48"]}, "outcome": "One saddle was found on the path.", "values": [{"quantity": "barrier", "definition": "The energy of the saddle less that of the adsorbed complex. The path itself starts 0.05 eV above the latter, and no barrier between those two was calculated.", "eV": {"r²SCAN+rVV10": 1.5, "CCSD(T) on a cluster": 1.85, "HSE06-D3(BJ)": 1.53, "rev-vdW-DF2": 1.44, "RPBE": 1.62, "ωB97M-V": 1.73}, "agreement": "The slab's 4 methods with dispersion span 0.29 eV, or 19% of r²SCAN+rVV10's value.", "zero_point_term_to_add_eV": {"r²SCAN+rVV10": -0.04}}, {"quantity": "saddle's energy from the gas", "definition": "The energy of the saddle less that of the reactants apart. It's negative where the saddle lies below the gas's level.", "eV": {"r²SCAN+rVV10": 0.71, "CCSD(T) on a cluster": 1.17, "HSE06-D3(BJ)": 0.85, "rev-vdW-DF2": 0.77, "RPBE": 1.57, "ωB97M-V": 0.99}, "agreement": "The slab's 4 methods with dispersion agree on the sign, and span 0.28 eV, or 39% of r²SCAN+rVV10's value. RPBE, without dispersion, has the same sign as r²SCAN+rVV10.", "zero_point_term_to_add_eV": {"r²SCAN+rVV10": 0.12}}, {"quantity": "reverse barrier", "definition": "The energy of the saddle less that of the path's end.", "eV": {"r²SCAN+rVV10": 1.58, "CCSD(T) on a cluster": 1.95, "HSE06-D3(BJ)": 1.49, "rev-vdW-DF2": 1.5, "RPBE": 1.56, "ωB97M-V": 1.9}, "agreement": "The slab's 4 methods with dispersion span 0.41 eV, or 26% of r²SCAN+rVV10's value.", "zero_point_term_to_add_eV": {"r²SCAN+rVV10": 0.02}}, {"quantity": "adsorption energy", "definition": "The energy of the adsorbed complex less that of the reactants apart. It's negative where the gas binds, before it reacts. Only places near the reacting sites were searched.", "eV": {"r²SCAN+rVV10": -0.78, "CCSD(T) on a cluster": -0.68, "HSE06-D3(BJ)": -0.68, "rev-vdW-DF2": -0.67, "RPBE": -0.05, "ωB97M-V": -0.74}, "agreement": "The slab's 4 methods with dispersion agree on the sign, and span 0.11 eV, or 14% of r²SCAN+rVV10's value. RPBE, without dispersion, has the same sign as r²SCAN+rVV10.", "zero_point_term_to_add_eV": {"r²SCAN+rVV10": 0.15}}, {"quantity": "reaction energy", "definition": "The energy of the products apart less that of the reactants apart. It's negative where the step releases energy. The surface after was relaxed from this path's end, and may not be in its lowest form.", "eV": {"r²SCAN+rVV10": -0.51, "CCSD(T) on a cluster": -0.42, "HSE06-D3(BJ)": -0.32, "rev-vdW-DF2": -0.43, "RPBE": -0.07, "ωB97M-V": -0.53}, "agreement": "The slab's 4 methods with dispersion agree on the sign, and span 0.21 eV, or 41% of r²SCAN+rVV10's value. RPBE, without dispersion, has the same sign as r²SCAN+rVV10.", "zero_point_term_to_add_eV": {"r²SCAN+rVV10": 0.03}}, {"quantity": "reaction energy to the lowest product found", "definition": "The same equation's energy, to the lowest product found, which was built from another form of it by exchanging the places of unlike groups on one or two atoms, and relaxed by DFT. No path to that product was calculated. This case's series take this value. Its route or site: by a relay. In it Si48 is bonded to H84, Si36, Si56 and Si33; Si49 is bonded to H73, F81, Si52 and Si41; F81 is bonded to Si49; H84 is bonded to Si48.", "eV": {"r²SCAN+rVV10": -0.63, "CCSD(T) on a cluster": -0.53, "HSE06-D3(BJ)": -0.43, "rev-vdW-DF2": -0.55, "RPBE": -0.17, "ωB97M-V": -0.65}, "agreement": "The slab's 4 methods with dispersion agree on the sign, and span 0.22 eV, or 35% of r²SCAN+rVV10's value. RPBE, without dispersion, has the same sign as r²SCAN+rVV10."}, {"quantity": "reaction energy before anything leaves", "definition": "The energy of the path's end less that of the reactants apart.", "eV": {"r²SCAN+rVV10": -0.86, "CCSD(T) on a cluster": -0.77, "HSE06-D3(BJ)": -0.64, "rev-vdW-DF2": -0.73, "RPBE": 0.01, "ωB97M-V": -0.91}, "agreement": "The slab's 4 methods with dispersion agree on the sign, and span 0.27 eV, or 31% of r²SCAN+rVV10's value.", "zero_point_term_to_add_eV": {"r²SCAN+rVV10": 0.1}}, {"quantity": "desorption energy of what leaves", "definition": "The energy of the products apart less that of the path's end. It includes the surface's relaxation afterwards, and no barrier to it was searched for.", "eV": {"r²SCAN+rVV10": 0.35, "CCSD(T) on a cluster": 0.35, "HSE06-D3(BJ)": 0.31, "rev-vdW-DF2": 0.3, "RPBE": -0.08, "ωB97M-V": 0.37}, "agreement": "The slab's 4 methods with dispersion agree on the sign, and span 0.07 eV, or 20% of r²SCAN+rVV10's value. RPBE, without dispersion, has the opposite sign to r²SCAN+rVV10.", "zero_point_term_to_add_eV": {"r²SCAN+rVV10": -0.07}}], "rate_constants": {"about": "log₁₀ of rates in s⁻¹ over one saddle at one site, by harmonic transition-state theory. Each takes its method's energies, and r²SCAN+rVV10's quantum vibrations of the atoms that the zero-point terms cover, with those under 50 cm⁻¹ raised to that. The spread is that of the methods with dispersion. It isn't the whole error, since tunnelling, other paths, anharmonic motion and the other atoms' entropy are left out. None is given where a barrier is too low for the theory, or from a molecule that the method binds by under 3kT. They haven't been checked against measurements, and aren't rates of growth or etching.", "tables": [{"of": "From the adsorbed complex over the saddle. The molecule can desorb instead, so this doesn't rank gases by how readily they react.", "rates": [{"celsius": 25, "log10_per_second": {"r²SCAN+rVV10": -13.2, "CCSD(T) on a cluster": -19.2, "HSE06-D3(BJ)": -13.8, "rev-vdW-DF2": -12.2, "RPBE": null, "ωB97M-V": -17.2}, "spread_in_decades": 7.0}, {"celsius": 250, "log10_per_second": {"r²SCAN+rVV10": -2.9, "CCSD(T) on a cluster": -6.3, "HSE06-D3(BJ)": -3.2, "rev-vdW-DF2": -2.3, "RPBE": null, "ωB97M-V": -5.2}, "spread_in_decades": 4.0}, {"celsius": 600, "log10_per_second": {"r²SCAN+rVV10": 2.5, "CCSD(T) on a cluster": 0.5, "HSE06-D3(BJ)": 2.3, "rev-vdW-DF2": 2.9, "RPBE": null, "ωB97M-V": 1.2}, "spread_in_decades": 2.4}]}, {"of": "Backwards from the path's end over the saddle. The molecule can desorb instead, so this doesn't rank gases by how readily they react.", "rates": [{"celsius": 25, "log10_per_second": {"r²SCAN+rVV10": -15.3, "CCSD(T) on a cluster": -21.6, "HSE06-D3(BJ)": -13.8, "rev-vdW-DF2": -14.0, "RPBE": null, "ωB97M-V": -20.8}, "spread_in_decades": 7.8}, {"celsius": 250, "log10_per_second": {"r²SCAN+rVV10": -4.0, "CCSD(T) on a cluster": -7.6, "HSE06-D3(BJ)": -3.1, "rev-vdW-DF2": -3.2, "RPBE": null, "ωB97M-V": -7.1}, "spread_in_decades": 4.5}, {"celsius": 600, "log10_per_second": {"r²SCAN+rVV10": 2.0, "CCSD(T) on a cluster": -0.2, "HSE06-D3(BJ)": 2.5, "rev-vdW-DF2": 2.4, "RPBE": null, "ωB97M-V": 0.1}, "spread_in_decades": 2.7}]}]}, "notes": ["HSE06-D3(BJ)'s values are less sure, since the program warned of the saddle (dispersion reference change)."], "states": {"about": "All of these are r²SCAN+rVV10's, unless a key names another method. An atom's number is its place in the cell, and a bonded neighbour is any atom within about 1.3 times the sum of the covalent radii, which at a saddle can be a mere contact. Energies count from the surface before the step, with any arriving gas far away. An imaginary wavenumber is from DFT's curvature along a direction that the optimiser's model gave, so its size is a lower limit. Stiff vibrations are the harmonic ones above 1300 cm⁻¹, of the atoms around the reacting bonds alone. Bader's charges are left out where their basins were doubtful, and on a slab with covalent bonds between like atoms, where their signs can mislead. Löwdin's are on another scale, and are too positive by the electrons that their orbitals miss, as their mean shows. A slab's gap and edges are those of the whole thin slab at its k-points, surface states and underside included, so they aren't the material's own. Those points omit Γ, so they can overstate even the slab's gap, and serve only to compare states. Where a molecule has no bound empty level, its LUMO is a state of its box. The dipole is the whole cell's, and is positive where its positive end is on top.", "in_order": [{"state": "the surface before the step", "is": "a minimum", "lengths_Å": {"Si49–Si48": 2.36}, "stiff_vibrations_per_cm": [2154, 2157, 2162], "bonded_neighbours_Å": {"Si48": "Si36 2.35, Si56 2.36, Si49 2.36, Si33 2.38", "Si49": "H73 1.49, Si41 2.36, Si48 2.36, Si52 2.41"}, "loewdin_charges_e": {"Si48": 0.02, "Si49": 0.15, "mean of all atoms": 0.04}, "gap_eV": {"r²SCAN+rVV10": 1.69, "HSE06-D3(BJ)": 2.12}, "band_edges_from_the_vacuum_eV": {"r²SCAN+rVV10": {"highest_filled": -5.24, "lowest_empty": -3.56}, "HSE06-D3(BJ)": {"highest_filled": -5.49, "lowest_empty": -3.37}}, "dipole_e_Å": 0.04}, {"state": "the first arriving gas", "is": "a molecule of HF", "lengths_Å": {"F81–H82": 0.92}, "stiff_vibrations_per_cm": [4095], "bonded_neighbours_Å": {"F81": "H82 0.92", "H82": "F81 0.92"}, "loewdin_charges_e": {"F81": -0.46, "H82": 0.53, "mean of all atoms": 0.04}, "homo_lumo_gap_eV": {"r²SCAN+rVV10": 9.73, "HSE06-D3(BJ)": 10.74}}, {"state": "the second arriving gas", "is": "a molecule of H₂O", "lengths_Å": {"O83–H84": 0.96}, "stiff_vibrations_per_cm": [1643, 3811, 3912], "bonded_neighbours_Å": {"O83": "H84 0.96, H85 0.96", "H84": "O83 0.96"}, "loewdin_charges_e": {"O83": -0.73, "H84": 0.43, "mean of all atoms": 0.04}, "homo_lumo_gap_eV": {"r²SCAN+rVV10": 7.22, "HSE06-D3(BJ)": 7.97}}, {"state": "the adsorbed complex", "is": "a minimum off the path, the lowest that was found with the gas whole, which may lie at another site", "energy_eV": -0.78, "lengths_Å": {"O83–H82": 1.64, "F81–H82": 0.96, "O83–H84": 0.96, "F81–Si54": 3.22, "F81–Si49": 3.22}, "stiff_vibrations_per_cm": [1619, 2114, 2155, 2183, 3343, 3738, 3828], "bonded_neighbours_Å": {"Si49": "H73 1.49, Si41 2.35, Si48 2.36, Si52 2.39", "Si54": "H78 1.49, Si46 2.35, Si45 2.36, Si55 2.39", "F81": "H82 0.96", "H82": "F81 0.96", "O83": "H84 0.96, H85 0.96", "H84": "O83 0.96"}, "loewdin_charges_e": {"Si49": 0.16, "Si54": 0.16, "F81": -0.49, "H82": 0.47, "O83": -0.66, "H84": 0.42, "mean of all atoms": 0.04}, "gap_eV": {"r²SCAN+rVV10": 1.68, "HSE06-D3(BJ)": 2.11}, "dipole_e_Å": -0.02}, {"state": "the path's start", "is": "a minimum", "energy_eV": -0.73, "lengths_Å": {"Si49–F81": 3.64, "O83–H82": 1.66, "Si48–H84": 4.01, "F81–H82": 0.95, "O83–H84": 0.97, "Si49–Si48": 2.36}}, {"state": "the saddle", "is": "a saddle", "energy_eV": 0.71, "lengths_Å": {"Si49–F81": 1.69, "O83–H82": 1.0, "Si48–H84": 2.07, "F81–H82": 1.52, "O83–H84": 1.06, "Si49–Si48": 3.02}, "angles_deg": {"H82–F81–Si49": 128, "Si48–Si49–F81": 84, "F81–H82–O83": 149, "H84–O83–H82": 97, "O83–H84–Si48": 163, "Si49–Si48–H84": 73}, "imaginary_wavenumber_per_cm": 139, "stiff_vibrations_per_cm": [1454, 1587, 2003, 2119, 2139, 2148, 3097, 3191], "bonded_neighbours_Å": {"Si48": "Si36 2.36, Si56 2.36, Si33 2.39", "Si49": "H73 1.52, F81 1.69, Si52 2.37, Si41 2.38", "F81": "Si49 1.69", "H82": "O83 1.00", "O83": "H85 0.99, H82 1.00, H84 1.06", "H84": "O83 1.06"}, "loewdin_charges_e": {"Si48": -0.28, "Si49": 0.64, "F81": -0.48, "H82": 0.45, "O83": -0.49, "H84": 0.34, "mean of all atoms": 0.04}, "gap_eV": {"r²SCAN+rVV10": 1.36, "HSE06-D3(BJ)": 1.75}, "dipole_e_Å": 0.21}, {"state": "the path's end", "is": "a minimum", "energy_eV": -0.86, "lengths_Å": {"Si49–F81": 1.63, "O83–H82": 0.97, "Si48–H84": 1.49, "F81–H82": 1.88, "O83–H84": 2.95, "Si49–Si48": 3.62}, "stiff_vibrations_per_cm": [1642, 2136, 2149, 2188, 2193, 3738, 3856], "bonded_neighbours_Å": {"Si48": "H84 1.49, Si36 2.34, Si33 2.34, Si56 2.35", "Si49": "H73 1.49, F81 1.63, Si52 2.38, Si41 2.41", "F81": "Si49 1.63", "H82": "O83 0.97", "O83": "H85 0.96, H82 0.97", "H84": "Si48 1.49"}, "loewdin_charges_e": {"Si48": 0.16, "Si49": 0.77, "F81": -0.48, "H82": 0.41, "O83": -0.72, "H84": -0.09, "mean of all atoms": 0.04}, "gap_eV": {"r²SCAN+rVV10": 1.77, "HSE06-D3(BJ)": 2.21}, "dipole_e_Å": 0.05}, {"state": "the surface after the step", "is": "a minimum", "lengths_Å": {"Si49–F81": 1.61, "Si48–H84": 1.48, "Si49–Si48": 3.61}, "stiff_vibrations_per_cm": [2137, 2149, 2175, 2202], "bonded_neighbours_Å": {"Si48": "H84 1.48, Si36 2.34, Si33 2.34, Si56 2.35", "Si49": "H73 1.50, F81 1.61, Si52 2.38, Si41 2.41", "F81": "Si49 1.61", "H84": "Si48 1.48"}, "loewdin_charges_e": {"Si48": 0.15, "Si49": 0.8, "F81": -0.48, "H84": -0.08, "mean of all atoms": 0.04}, "gap_eV": {"r²SCAN+rVV10": 1.78, "HSE06-D3(BJ)": 2.21}, "band_edges_from_the_vacuum_eV": {"r²SCAN+rVV10": {"highest_filled": -5.43, "lowest_empty": -3.65}, "HSE06-D3(BJ)": {"highest_filled": -5.69, "lowest_empty": -3.47}}, "dipole_e_Å": -0.08}, {"state": "the leaving gas", "is": "a molecule of H₂O", "lengths_Å": {"O83–H82": 0.96}, "stiff_vibrations_per_cm": [1641, 3813, 3912], "bonded_neighbours_Å": {"H82": "O83 0.96", "O83": "H82 0.96, H85 0.96"}, "loewdin_charges_e": {"H82": 0.43, "O83": -0.73, "mean of all atoms": 0.04}, "homo_lumo_gap_eV": {"r²SCAN+rVV10": 7.22, "HSE06-D3(BJ)": 7.97}}]}, "structures": {"about": "Positions in Å of the reacting groups and the atoms that hold them, with the vacuum along +z. The minima and saddles are r²SCAN+rVV10's. The slab is periodic in its plane, so two bonded atoms may be printed a cell apart.", "the path's start": "Si33 0.01 5.43 12.50; Si36 2.71 2.73 12.25; Si41 4.15 6.71 13.71; Si48 1.43 4.00 13.76; Si49 3.23 4.94 14.96; Si52 4.93 3.23 14.96; Si56 0.49 2.20 14.95; H73 2.91 5.37 16.34; F81 1.61 3.83 18.02; H82 1.02 4.41 17.56; O83 0.04 5.40 16.67; H84 -0.92 5.28 16.75; H85 0.17 6.36 16.75", "the saddle": "Si33 0.01 5.37 12.46; Si36 2.72 2.79 12.30; Si41 4.18 6.72 13.79; Si48 1.50 4.10 13.83; Si49 3.86 5.04 15.45; Si52 5.07 3.06 14.97; Si56 0.51 2.24 14.90; H73 4.95 5.56 16.38; F81 2.75 5.04 16.72; H82 1.34 5.60 16.73; O83 0.46 5.73 16.25; H84 0.76 5.34 15.31; H85 0.23 6.69 16.16", "the path's end": "Si33 -0.07 5.44 12.42; Si36 2.72 2.74 12.23; Si41 4.22 6.71 13.85; Si48 1.30 3.97 13.62; Si49 4.07 5.12 15.65; Si52 5.12 3.09 15.01; Si56 0.50 2.21 14.95; H73 5.04 5.65 16.66; F81 2.73 5.00 16.58; H82 0.88 5.29 16.46; O83 -0.05 5.38 16.22; H84 2.19 4.89 14.37; H85 -0.38 6.11 16.75"}, "run_times": ["search for the step's paths with the learned potential PET-MAD and D3(BJ) (85 atoms): 1,545 s on 16 vCPUs (AMD EPYC).", "starts for a second search with the learned potential PET-MAD and D3(BJ) (85 atoms): 343 s on 8 vCPUs (AMD EPYC).", "searches for saddles and their ends with a learned potential, and not DFT (85 atoms): 44 s on one shared H100.", "single points on a second search's paths with the learned potential PET-MAD and D3(BJ) (85 atoms): 63 s on 4 vCPUs (AMD EPYC).", "r²SCAN+rVV10 relaxation, with the learned potential PET-MAD choosing the steps, 6 runs (80 to 85 atoms): 26 to 63 s each on 16 vCPUs (AMD EPYC, AMD EPYC 9755, Intel Xeon).", "r²SCAN+rVV10 single point, with a search for lower electronic states, 9 runs (80 to 85 atoms): 57 to 122 s each on 16 vCPUs (AMD EPYC, AMD EPYC 9755, Intel Xeon).", "r²SCAN+rVV10 relaxation of a molecule in the DFT code, with the learned potential PET-MAD choosing the steps, 3 runs (2 to 3 atoms): 11 to 18 s each on 8 vCPUs (AMD EPYC).", "r²SCAN+rVV10 single point of a molecule in the DFT code, with a search for lower electronic states, 3 runs (2 to 3 atoms): 12 to 17 s each on 8 vCPUs (AMD EPYC).", "r²SCAN+rVV10 search for saddles and their ends in the DFT code, with the learned potential PET-MAD choosing the steps (85 atoms): 647 s on 16 vCPUs (AMD EPYC).", "rev-vdW-DF2 single point, with a search for lower electronic states, 2 runs (80 to 82 atoms): 30 to 95 s each on 16 vCPUs (AMD EPYC, AMD EPYC 9755).", "RPBE single point, with a search for lower electronic states, 2 runs (80 to 82 atoms): 23 to 66 s each on 16 vCPUs (AMD EPYC, AMD EPYC 9755).", "HSE06-D3(BJ) single point, with a search for lower electronic states (82 atoms): 14 s on one H100.", "ωB97M-V single point, with a search for lower electronic states (82 atoms): 37 s on one H100.", "rev-vdW-DF2 single point of a molecule in the DFT code, with a search for lower electronic states, 3 runs (2 to 3 atoms): 9 to 14 s each on 8 vCPUs (AMD EPYC).", "RPBE single point of a molecule in the DFT code, with a search for lower electronic states, 3 runs (2 to 3 atoms): 6 to 8 s each on 8 vCPUs (AMD EPYC).", "HSE06-D3(BJ) single point of a molecule in the DFT code, with a search for lower electronic states, 3 runs (2 to 3 atoms): 12 to 23 s each on 8 vCPUs (AMD EPYC).", "ωB97M-V single point of a molecule in the DFT code, with a search for lower electronic states, 3 runs (2 to 3 atoms): 30 to 42 s each on 8 vCPUs (AMD EPYC).", "HSE06-D3(BJ) single point, with a search for lower electronic states (80 atoms): 16 s on one H200.", "ωB97M-V single point, with a search for lower electronic states (80 atoms): 36 s on one H200.", "rev-vdW-DF2 single points on 4 structures in the DFT code, with a search for lower electronic states (85 atoms): 137 s on 16 vCPUs (AMD EPYC).", "RPBE single points on 4 structures in the DFT code, with a search for lower electronic states (85 atoms): 282 s on 16 vCPUs (AMD EPYC).", "HSE06-D3(BJ) single points on 4 structures in the DFT code, with a search for lower electronic states (85 atoms): 53 s on one H200.", "ωB97M-V single points on 4 structures in the DFT code, with a search for lower electronic states (85 atoms): 146 s on one H200.", "r²SCAN+rVV10 force constants by finite differences in the DFT code, 5 runs (80 to 85 atoms): 332 to 726 s each on 16 vCPUs (AMD EPYC).", "r²SCAN+rVV10 force constants by finite differences in the DFT code, 3 runs (2 to 3 atoms): 25 to 67 s each on 8 vCPUs (AMD EPYC).", "single points of a molecule or a capped cluster in HSE06-D3(BJ), ωB97M-V, r²SCAN+rVV10, in a triple-zeta basis, in the DFT code, 9 runs (2 to 30 atoms): 3 to 48 s each on 8 vCPUs (AMD EPYC, AMD EPYC 9755).", "CCSD(T) of a molecule or a capped cluster in a triple-zeta basis, with MP2 in a quadruple-zeta one, in the DFT code, 6 runs (25 to 30 atoms): 62 to 392 s each on 32 vCPUs (AMD EPYC, AMD EPYC 9755, Intel Xeon).", "CCSD(T) of a molecule or a capped cluster in a triple-zeta basis, with MP2 in a quadruple-zeta one, in the DFT code, 3 runs (2 to 3 atoms): 4 s each on 8 vCPUs (AMD EPYC)."]}